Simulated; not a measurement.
{"formula": "Ta", "space_group": "Im-3m", "property": "the elastic constants, and the bulk, shear and Young's moduli, in a hybrid", "method": {"name": "small strains in a hybrid, starting from the crystal as relaxed in r²SCAN0", "program": "dft", "run_in": "r²SCAN0", "in_general": "The crystal is strained slightly along each independent direction, in the hybrid that relaxed it and its own magnetic order. Each cell's atoms are relaxed on a coarse k-mesh, and r²SCAN's change of stress on a fine one corrects for that, except in a magnetic or correlated insulator, or where a strain nearly closes r²SCAN's gap. The moduli are Hill's means at 0 K. The DFT code relaxes the crystal and each strained cell's atoms, and gives the stresses. Our own scripts combine them and fit the constants."}, "caution": "Some of these results are doubtful; see the notes after them.", "values": {"bulk_modulus_in_GPa": null, "shear_modulus_in_GPa": null, "Young's_modulus_in_GPa": null}, "structure": {"cell": {"a": 3.303}, "sites": [["Ta", "2a", 0, 0, 0]], "relaxed_in": "r²SCAN0", "starting_structure": "a measured one from the Crystallography Open Database"}, "notes_on_the_results": {"notes": ["There are no reliable elastic constants in r²SCAN0. A strained cell lies 1.4 meV per atom lower than it would if its stress were linear in the strain, so the stresses give no reliable elastic constants. That can happen where a strain lets an open shell's orbitals or spins settle into another state, or where the crystal is near an instability.", "A linear fit to the stresses all the same gives, in GPa, C₁₁ = 269, C₁₂ = 158, C₄₄ = 87.1 (atoms relaxed under strains of about 2%). Hill's mean of those gives a bulk modulus of 195 GPa and a shear modulus of 72.6 GPa. These numbers may be far off, and don't count as results."]}, "run_times": {"this_calculation": ["r²SCAN relaxation in a fixed cell for the elastic constants, 2 runs (1 atom, 28×28×28 k-mesh, spin-polarised, 1 step): 11 to 12 s each on 4 vCPUs (Intel Xeon).", "r²SCAN relaxation in a fixed cell for the elastic constants, 4 runs (1 atom, 28×28×28 k-mesh, spin-polarised, 1 step): 24 to 49 s each on 16 vCPUs, summing to 2.3 min.", "r²SCAN0 relaxation in a fixed cell for the elastic constants, 6 runs (1 atom, 14×14×14 k-mesh, spin-polarised, 1 step): 61 s to 4.7 min each on 16 vCPUs, summing to 17 min.", "r²SCAN single point for the elastic constants, 8 runs (1 atom): from 2 s (14×14×14 k-mesh) to 17 s (28×28×28 k-mesh) on 4 vCPUs (Intel Xeon), summing to 57 s.", "r²SCAN0 single point for the elastic constants, 2 runs (1 atom, 16×16×16 k-mesh): 80 to 81 s each on 16 vCPUs (AMD EPYC).", "Together these used 5.9 vCPU-hours."]}}